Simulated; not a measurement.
{"property": "core-level binding energies and their shifts (XPS)", "surface": "Ir(111), with a quarter layer of O in fcc hollows (2×2)", "species": "SiH2 (silylene), adsorbed whole. Its Si is bonded to 1 Ir and 1 O of the surface. Within the slab 1 Ir–O bond opened.", "structure_from": "r²SCAN+rVV10 in our DFT code relaxed it, after a search with a learned potential. It's the lowest structure found in which the adsorbate stays whole, but the search also met a lower product of a reaction. In that functional it lies at -4.68 eV from the clean slab and the free adsorbate.", "series": ["Core levels after adsorption of SiHx on Ir(111), with a quarter layer of O in fcc hollows (2×2), changing the number of H"], "slab": "The slab was cut from the bulk crystal, with 4 atomic layers. The lowest 2 are held at the bulk's places. Here its cell has 64 Ir, 4 O, Si and 2 H in all, on 1.02 nm², which makes 0.98 of the added species per nm².", "definition": "A binding energy is the energy that takes one electron out of that atom's core shell, with the other electrons relaxed and the nuclei held, as in the main line of an X-ray photoelectron spectrum (XPS). It counts from the Fermi level. For a shift from a gas, the clean face's work function is added. A shift is this line less the other, so that a positive one is a higher binding energy. Its initial-state part is the change in the depth of the shell's Kohn–Sham level without a hole, and its final-state part is the rest, which is negative where the hole is better screened. Satellites, multiplets and vibrations are left out.", "method": "Plane-wave PAW DFT in VASP 6.6.1, in r²SCAN, RPBE and PBEsol, all on that one structure, with a cutoff of 450 eV, real-space projectors, Gaussian smearing of 0.15 eV, a shifted 3×3 mesh, and the Coulomb kernel cut off across the vacuum. The PAW files are Ir, O, Si_GW and H. Each energy is the difference of two self-consistent total energies, with and without the hole (ΔSCF). The hole is spherical and has no spin, and the rest of the core is frozen. The runs have no spin. The electron goes to the Fermi level. Our own classical correction, for a charge and its mirror image with the calculated dipole, takes out the repulsion of the hole's periodic images. Charges are Bader's, from critic2, and count the hole's own. They're only a rough guide to a shift, since a hole makes its atom's basin swell, and the border between two atoms of one element moves easily. So a species' gain of Bader electrons overstates what the hole draws from the slab, most of all where its atom is bonded to the surface. A bond here is a distance within about 0.4 Å of the sum of two covalent radii.", "scale": "The calculation gives only differences, so each functional is made to match one measured line of each element, which no shift depends on: Si 2p3/2 at 107.1 eV in SiH4 gas (our estimate from the 107.3 eV that Ozaki et al., 2016 give for Si 2p, which we take for the doublet's centre); Ir 4f7/2 at 60.8 eV from the Fermi level in iridium (as given by the X-Ray Data Booklet); O 1s at 539.9 eV in H2O gas (as given by Ozaki et al., 2016).", "known_errors": "Our lab check was on faces of metals, clean and with atoms or small molecules. r²SCAN missed 19 measured shifts of the substrate's own top atoms by 0.07 eV on average, or 20% of their mean size (RPBE by 0.06 eV and PBEsol by 0.06 eV), and by 0.1 at most, and had the right sign in 15 of the 15 of 0.2 eV or more. It missed 34 binding energies by 0.20 eV on average, or 0.05% (RPBE by 0.26 eV and PBEsol by 0.27 eV), and by 0.7 at most. In a change of those from one species or surface to another it missed by 0.29 eV, or 23% of the changes' mean size. That met our own marks. It had no case like this one, with such a species on this sort of substrate, so these values' errors may be larger. On the molecules by which we chose the PAW files, r²SCAN's shifts differed on average from those of all-electron PySCF, whose whole core relaxes, by 0.18 eV for Si (7%; 6 molecules; 0.11 eV in the final-state part alone) and 0.03 eV for O (2%; 8 molecules; 0.05 eV in the final-state part alone). No all-electron calculation has tested the frozen core of Ir. In tests on Al, Cu or Ru, a line moved by 0.02 eV on average and 0.07 at most with the holes twice as far apart, at the same coverage (6 holes, in PBEsol); by 0.01 eV on average and 0.02 at most with a finer k-mesh (6 holes, in PBEsol); by 0.04 eV on average and 0.14 at most with a cutoff of 600 eV and exact projectors (6 holes, in r²SCAN). At the top of a tall species the holes' distance moved one by 0.11 eV. No thicker slab of a metal was tested. No shift of a surface species from a free molecule was checked against measurements, and such a one also has the error of the face's vacuum level. The lines are for this coverage, and include the field of the species in the other cells. In three PBEsol tests outside metals, a quarter of the coverage moved a line by 0.14 to 0.37 eV, or 14 to 27% of the species' change to the vacuum level. A line also depends on its structure: bonds 0.02 Å shorter moved one molecule's Hf 4f by 0.22 eV.", "substrate": {"about": "Its own lines are of a hole in a supercell of 64 atoms of the bulk crystal, at the slab's calculated lattice. The scales' crystals have lattices of their own, so even a pure metal's line can differ a little from the one that sets its scale.", "binding_energy_eV": {"Ir 4f7/2": {"r²SCAN": 60.81, "RPBE": 60.81, "PBEsol": 60.81}}, "clean_face's_work_function_eV": {"r²SCAN": 5.71, "RPBE": 5.47, "PBEsol": 5.73}, "work_function_with_the_species_in_r²SCAN_eV": 5.66}, "lines": [{"line": "Si 2p3/2", "atom": "Si1", "which_is": "Si in SiH2, bonded to 2 H, and to O and Ir of the surface", "atoms_like_it_with_itself": 1, "bond_lengths_ang": {"H": [1.49, 1.49], "surface O": [1.7], "surface Ir": [2.35]}, "height_over_the_clean_face's_outermost_heavy_atom_ang": 1.0, "binding_energy_eV": {"r²SCAN": 99.44, "RPBE": 99.52, "PBEsol": 99.52}, "shifts": [{"from": "free SiH2's Si bonded to 2 H", "eV": {"r²SCAN": -3.13, "RPBE": -3.3, "PBEsol": -3.16}, "initial-state_part_in_r²SCAN_eV": 0.48, "final-state_part_in_r²SCAN_eV": -3.61}], "in_r²SCAN": {"bader_charge_without_and_with_the_hole_e": [2.55, 1.6], "species'_gain_of_bader_electrons_with_the_hole": 1.25, "correction_for_the_hole's_images_already_included_eV": -0.02}}, {"line": "Ir 4f7/2", "atom": "Ir2", "which_is": "surface Ir bonded to 9 Ir, and to Si of the species", "atoms_like_it_with_itself": 1, "bond_lengths_ang": {"Ir": "2.70 to 2.74", "species Si": [2.35]}, "height_over_the_clean_face's_outermost_heavy_atom_ang": -1.2, "binding_energy_eV": {"r²SCAN": 60.28, "RPBE": 60.29, "PBEsol": 60.29}, "shifts": [{"from": "the substrate's own line", "eV": {"r²SCAN": -0.53, "RPBE": -0.51, "PBEsol": -0.52}, "initial-state_part_in_r²SCAN_eV": -0.73, "final-state_part_in_r²SCAN_eV": 0.2}], "in_r²SCAN": {"bader_charge_without_and_with_the_hole_e": [-0.57, -0.68], "correction_for_the_hole's_images_already_included_eV": 0.0}}, {"line": "O 1s", "atom": "O3", "which_is": "surface O bonded to 2 Ir, and to Si of the species", "atoms_like_it_with_itself": 1, "bond_lengths_ang": {"Ir": [2.18, 2.18], "species Si": [1.7]}, "height_over_the_clean_face's_outermost_heavy_atom_ang": 0.5, "binding_energy_eV": {"r²SCAN": 529.71, "RPBE": 529.82, "PBEsol": 530.0}, "in_r²SCAN": {"bader_charge_without_and_with_the_hole_e": [-1.2, -0.84], "correction_for_the_hole's_images_already_included_eV": -0.01}}], "agreement_of_the_functionals": {"shifts_whose_sign_they_agree_on": 2, "shifts_whose_sign_they_disagree_on": 0, "their_mean_span": "0.09 eV, or 5% of the shifts' mean size"}, "clean_face's_top_atoms'_binding_energies_in_r²SCAN_eV": ["O bonded to 3 Ir, 0.0 Å deep: 530.22", "Ir bonded to O and 9 Ir, 1.2 Å deep: 60.71", "Ir bonded to 9 Ir, 1.3 Å deep: 60.08", "Ir bonded to 12 Ir, 3.4 Å deep: 60.88"], "structure": {"about": "In Å, with z along the outward normal. The atoms with lines are numbered, and the rest of the species and the slab's nearest atoms follow.", "cell_ang": [[10.844, 0.0, 0.0], [-5.422, 9.391, 0.0], [0.0, 0.0, 20.0]], "atoms": ["Si1 0.00 0.00 0.00", "Ir2 0.01 0.86 -2.18", "O3 0.01 -1.63 -0.47", "H 1.21 0.26 0.82", "H -1.22 0.24 0.81", "Ir -1.33 -1.51 -2.18", "Ir 1.36 -1.50 -2.18", "Ir -1.30 3.22 -2.15", "Ir 1.32 3.23 -2.15", "Ir -1.34 1.62 -4.41", "Ir 1.37 1.62 -4.40", "Ir 0.01 -0.71 -4.40", "Ir -2.72 0.80 -2.16", "Ir 2.75 0.81 -2.16", "Ir 0.01 -3.93 -2.26", "O -2.70 2.42 -0.92", "O 2.72 2.42 -0.91"]}, "run_times": ["the ground state of a slab in VASP, in PBEsol and then RPBE and then r²SCAN (71 atoms): 2,338 s on 16 vCPUs (AMD EPYC).", "a core hole of a slab in VASP, in PBEsol and then RPBE and then r²SCAN, 3 runs (71 atoms): 1,339 to 2,048 s each on 16 vCPUs (AMD EPYC, Intel Xeon)."]}